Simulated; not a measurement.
{"formula": "Bi3Se4", "space_group": "R-3m", "property": "core-level shift in X-ray photoemission", "of": {"line": "Bi 4f", "reference": "bismuth, in space group 166"}, "method": {"name": "r²SCAN without spin–orbit coupling, with a core electron lifted to the Fermi level on one atom in a supercell of 112 atoms, and the valence electrons relaxed (ΔSCF). Our own script subtracts the reference crystal's result", "program": "VASP 6.6.1", "known_error": "In our tests on 43 lines of metals it missed the measured shifts by 0.3 eV on average, and Pd's and Pt's in intermetallics were about 0.6 too high."}, "notes": ["The sites of Bi are numbered as the structure lists them, and a value without a site is the mean over its atoms.", "A positive shift is a higher binding energy than the reference's. The initial-state part is from the level's depth in the ground state, and the screening part is positive where the hole is screened less well than in the reference. Satellites, vibrations and surfaces are left out.", "The level's depth is from the crystal's own cell, and the screening part from two runs of the supercell with the same settings, with the hole and without. There the hole's atom is a species of its own, and the others may have softer PAW files.", "The reference was calculated at its measured structure."], "caution": "Some of these results are doubtful; see the notes after them.", "values": {"binding_energy_from_the_fermi_level_eV": 157.94, "binding_energy_shift_eV": 0.94, "initial_state_part_eV": 1.29, "screening_part_eV": -0.36, "binding_energy_from_the_fermi_level_by_site_eV": {"Bi1": 157.82, "Bi2": 157.99}, "binding_energy_shift_by_site_eV": {"Bi1": 0.82, "Bi2": 0.99}, "initial_state_part_by_site_eV": {"Bi1": 1.29, "Bi2": 1.3}, "screening_part_by_site_eV": {"Bi1": -0.47, "Bi2": -0.3}, "counted_from": "the Fermi level", "reference_counted_from": "the Fermi level"}, "structure": {"cell": {"a": 4.324, "c": 37.704}, "sites": [["Bi", "3a", 0, 0, 0], ["Bi", "6c", 0, 0, 0.4281], ["Se", "6c", 0, 0, 0.1313], ["Se", "6c", 0, 0, 0.2905]], "relaxed_in": "r²SCAN+rVV10", "starting_structure": "a calculated one from the Materials Project"}, "ground_state": {"method": "r²SCAN+rVV10", "program": "our DFT code", "energy_above_hull_meV_per_atom": 76, "magnetic_order": "none"}, "notes_on_the_results": {"notes": ["In the supercell of the reference, bismuth, the hole raises the Fermi level by 0.3 eV, so these energies may all be too low by up to that much."]}, "run_times": {"this_property": ["VASP, r²SCAN ground state with its core levels, 2 runs: 52 s (7 atoms, 432 k-points) and 60 s (2 atoms, 15×15×15 k-mesh) on 16 vCPUs.", "VASP, r²SCAN ΔSCF core-level binding energy from a ground state and a core-hole run, 3 runs: from 3.5 min (32 atoms, 3×3×3 k-mesh) to 33 min (112 atoms, 2×2×2 k-mesh) on 16 vCPUs (AMD EPYC), summing to 61 min.", "Together these used 17 vCPU-hours.", "Its runs, timed or not, include those on its reference."]}}